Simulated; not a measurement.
{"formula": "Tl3SbS3", "space_group": "R3m", "property": "Pockels effect", "method": {"name": "r²SCAN perturbation theory for χ⁽²⁾, the Raman tensors and the Born charges, and r²SCAN+rVV10 finite displacements for the vibrations at Γ, in a clamped cell at 0 K and at low optical frequency", "program": "The DFT code, with our own scripts for combining those by Veithen, Gonze and Ghosez's formula", "known_error": "In our tests on ten bulk crystals with gaps over 1.5 eV in r²SCAN, a main entry was typically 16% from the measured one and 0.6 to 1.3 times it, but three or four times off against films of AlN and GaN, and other entries were rougher."}, "notes": ["r is in Voigt's notation, with x along a and z along c. Symmetry gives the entries that aren't listed, and all change sign in the inverted crystal.", "Each largest value is over all polarisations of the light and directions of the field. The field's sense, which isn't given, is the one that makes r positive, and its parts' signs follow that.", "A field E changes the refractive index n by −n³rE/2.", "The tests that give the known error had no compound of Tl.", "The values leave out spin–orbit coupling.", "The remaining notes are on the crystal's structure and ground state.", "The gap in r²SCAN+rVV10 is typically 20 to 30% too narrow, by our tests.", "With spin–orbit coupling a gap in r²SCAN+rVV10 is usually too narrow, so it needn't be nearer the real one than the gap without."], "structure": {"cell": {"a": 9.525, "c": 7.39}, "sites": [["Tl", "9b", 0.128, 0.872, 0], ["Sb", "3a", 0, 0, 0.5694], ["S", "9b", 0.13, 0.87, 0.411]], "relaxed_in": "r²SCAN+rVV10", "starting_structure": "a calculated one from the Materials Project"}, "values": {"largest_r_pm_per_V": 2.11, "largest_n3r_pm_per_V": 56.4, "largest_n3r_over_the_permittivity_along_the_field_pm_per_V": 2.43, "of_the_largest_r": {"light_polarised": "at θ = 47° from z and φ = −30° from x", "field": "at θ = 89° from z and φ = 150° from x", "electrons_part_pm_per_V": 0.69, "ions_part_pm_per_V": 1.41, "clamped_permittivity_along_the_field": 23.8, "vibrations_that_give_most": [{"frequency_cm-1": 168, "part_pm_per_V": -1.62, "kinetic_energy": "89% on S"}, {"frequency_cm-1": 70, "part_pm_per_V": 1.49, "kinetic_energy": "45% on Sb, 39% on Tl and 16% on S"}, {"frequency_cm-1": 121, "part_pm_per_V": 0.92, "kinetic_energy": "87% on S and 11% on Tl"}]}, "of_the_largest_n3r": {"light_polarised": "at θ = 54° from z and φ = −30° from x", "field": "at θ = 82° from z and φ = −30° from x", "refractive_index": 3.004, "r_pm_per_V": 2.08, "electrons_part_pm_per_V": 0.65, "ions_part_pm_per_V": 1.43, "vibrations_that_give_most": [{"frequency_cm-1": 168, "part_pm_per_V": -1.65, "kinetic_energy": "89% on S"}, {"frequency_cm-1": 70, "part_pm_per_V": 1.41, "kinetic_energy": "45% on Sb, 39% on Tl and 16% on S"}]}, "of_the_largest_n3r_over_the_permittivity": {"light_polarised": "at θ = 63° from z and φ = −30° from x", "field": "at θ = 57° from z and φ = −30° from x", "refractive_index": 3.037, "r_pm_per_V": 1.91, "electrons_part_pm_per_V": 0.55, "ions_part_pm_per_V": 1.35, "clamped_permittivity_along_the_field": 22.0, "vibrations_that_give_most": [{"frequency_cm-1": 168, "part_pm_per_V": -1.35, "kinetic_energy": "89% on S"}, {"frequency_cm-1": 86, "part_pm_per_V": 1.22, "kinetic_energy": "46% on Tl, 40% on Sb and 14% on S"}]}, "r_pm_per_V": {"r51": 1.91, "r33": -1.56, "r13": 1.24, "r22": 0.37}, "electrons_parts_pm_per_V": {"r51": 0.45, "r33": -1.78, "r13": 0.39, "r22": 0.42}, "ions_parts_pm_per_V": {"r51": 1.46, "r33": 0.22, "r13": 0.85, "r22": -0.05}, "refractive_indices_for_light_polarised": {"across c": 3.09, "along c": 2.86}}, "ground_state": {"method": "r²SCAN+rVV10", "program": "dft", "energy_above_hull_meV_per_atom": 0, "magnetic_order": "none"}, "notes_on_the_results": {"notes": ["The electrons' response keeps r²SCAN's own gap, which is about 1.6 eV on its k-mesh, though a mesh can miss the band edges. The cell is clamped, as above its acoustic resonances, so the part that a piezoelectric strain adds is left out.", "An assumed error of 0.06 eV/Å² in the force constants could change the r in the largest n³r by about 0.22 pm/V.", "An assumed error of 0.06 eV/Å² in the force constants could change the r in the largest n³r over the permittivity by about 0.23 pm/V."]}, "run_times": {"this_property": ["r²SCAN DFPT Raman tensors and χ⁽²⁾ with their ground state (7 atoms, 4×4×4 k-mesh, 8×8×8 k-mesh for the density and further k-points of its own for the field's response): 73 s on 16 vCPUs (AMD EPYC).", "r²SCAN+rVV10 finite-difference Γ-point phonons with their ground state (7 atoms, 100 k-points): 27 s on 16 vCPUs (AMD EPYC).", "r²SCAN DFPT permittivity and Born charges with their ground state (7 atoms, 100 k-points, further k-points of its own for the field's response): 13 s on 16 vCPUs (AMD EPYC).", "Together these used 30 vCPU-minutes."]}}